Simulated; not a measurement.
{"formula": "CrCo", "space_group": "Pm-3m", "property": "magnetic ground state among collinear orders", "method": {"name": "r²SCAN", "program": "dft", "known_error": "On metals of V to Ni other than oxides and halides in our tests, it told rightly whether a magnet has a net moment or is an antiferromagnet in 82 of 96, made strong magnets' net moments 14% too large on average, and gave moments to 13 of 22 that have no magnetic order. Its competing phases and elements may have used any of our builds. Put on one zero, their energies agreed within 0.13 meV per atom in nine of ten, but about one magnetic run in fifty ended in another state."}, "notes": ["The moments are spins alone, and a site's is that within a sphere whose radius is about 0.4 of its atom's shortest bond.", "The polarisation is averaged over about 0.1 eV.", "Moments that are too large can reverse the polarisation's sign, as they do in iron.", "r²SCAN puts the magnetic metals Cr, Fe and Co too low in energy beside many of their compounds, so one that has been made can seem unstable, most of all where that element is among its competing phases.", "In our tests r²SCAN made most magnetic metals' net moments too large, a few by over half. A weak moment can be several times too large, and even a large one may not be real."], "caution": "Some of these results are doubtful; see the notes after them.", "values": {"magnetic_order": "ferromagnetic", "kind_of_order_is_decided_in_this_method": true, "net_moment_μB_per_formula_unit": 3.04, "magnetisation_T": 1.56, "site_moments_μB": {"Cr": 1.8, "Co": 1.26}, "spin_polarisation_at_fermi_level_percent": 81, "list_of_orders": [{"order": "parallel spins", "energy_meV_per_magnetic_atom": 0}, {"order": "spins opposed in 1/4 of the Co–Cr pairs at 2.46 Å, 1/3 of the Cr–Cr pairs at 2.83 Å and 1/3 of the Co–Co pairs at 2.83 Å (1.5 μB on Co)", "energy_meV_per_magnetic_atom": 39}, {"order": "spins opposed in half of the Co–Cr pairs at 2.46 Å, 2/3 of the Cr–Cr pairs at 2.83 Å and 2/3 of the Co–Co pairs at 2.83 Å (2.3 μB on Cr)", "energy_meV_per_magnetic_atom": 106}, {"order": "Co opposed to Cr (spins opposed in all of the Co–Cr pairs at 2.46 Å, none of the Cr–Cr pairs at 2.83 Å and none of the Co–Co pairs at 2.83 Å) (2.2 μB on Cr)", "energy_meV_per_magnetic_atom": 398}]}, "structure": {"cell": {"a": 2.835}, "sites": [["Cr", "1a", 0, 0, 0], ["Co", "1b", 0.5, 0.5, 0.5]], "relaxed_in": "r²SCAN", "starting_structure": "a calculated one from the Open Quantum Materials Database"}, "ground_state": {"method": "r²SCAN", "program": "dft", "energy_above_hull_meV_per_atom": 179}, "notes_on_the_results": {"notes": ["By their coarse meshes of k-points, the list's energies can be several meV off.", "The crystal's relaxation moved far from the starting structure.", "The crystal's relaxation began in space group P4/mmm with 2 atoms in the primitive cell, and ended within 0.03 Å of the higher symmetry of space group Pm-3m.", "This is the lowest state found from 21 collinear starts. The list's distances and energies, per Cr or Co atom, are from rougher runs with fewer k-points, on the structure relaxed from parallel spins. With the two compared states relaxed and with the full k-points, the best other state lies 22 meV per Cr or Co atom higher. The best other state turns over less often than the simplest orders do, as with two layers up and two down, or unevenly, as with one spin in four. The list leaves out further states.", "The best other state, which lay at +39 meV per Cr or Co atom in the rougher runs, has relaxed into a structure that differs from the ground state's by a strain of up to 2.8% and shifts of up to 0.06 Å. A start with parallel spins that is relaxed from there reaches no clearly lower form."]}}